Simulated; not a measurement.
{"formula": "CrO2", "space_group": "P4_2/mnm", "property": "the elastic constants, and the bulk, shear and Young's moduli, in HSE06", "method": {"name": "small strains in HSE06, starting from the crystal as relaxed in HSE06", "program": "dft", "run_in": "HSE06", "in_general": "The crystal is relaxed in HSE06, with D3 dispersion if its ground state is in HSE06+D3 or has layers, chains or molecules, and strained slightly along each independent direction, in its magnetic order. Each cell's atoms are relaxed on a coarse k-mesh, and r²SCAN's change of stress on a fine one corrects for that, except in magnetic, correlated or nearly gapless insulators. The moduli are Hill's means at 0 K. The DFT code relaxes the crystal and each strained cell's atoms, and gives the stresses. Our own scripts combine them and fit the constants."}, "caution": "Some of these results are doubtful; see the notes after them.", "values": {"bulk_modulus_in_HSE06_in_GPa": 269, "shear_modulus_in_HSE06_in_GPa": 139, "Young's_modulus_in_HSE06_in_GPa": 355}, "structure": {"cell": {"a": 4.368, "c": 2.922}, "sites": [["Cr", "2a", 0, 0, 0], ["O", "4f", 0.2996, 0.2996, 0]], "relaxed_in": "HSE06", "starting_structure": "a measured one from the Crystallography Open Database"}, "notes_on_the_results": {"notes": ["The DFT code strained the relaxed crystal in HSE06. Its largest moment is 1.81 μB. Its stresses are corrected for a coarse k-mesh by runs of r²SCAN. r²SCAN has next to no gap there, so that correction is rough.", "Elastic constants in GPa (atoms relaxed under strains of about 2%, x along a and y in the plane of a and b): C₁₁ = 363, C₁₂ = 234, C₁₃ = 186, C₃₃ = 489, C₄₄ = 145, C₆₆ = 272.", "A polycrystal, by Hill's mean: bulk modulus 269 GPa, shear modulus 139 GPa, Young's modulus 355 GPa, Poisson's ratio 0.28.", "With 490 k-points on the coarse mesh in place of 250, the bulk and shear moduli are 269 and 138 GPa, and single strains' stiffnesses move by up to 1%.", "Held at the hybrid's lattice and not its own, and with its atoms relaxed, r²SCAN gives a bulk modulus of 271 GPa and a shear modulus of 123 GPa."], "on_the_method": {"caveats": ["The DFT code strained the relaxed crystal in HSE06. Its largest moment is 1.81 μB. Its stresses are corrected for a coarse k-mesh by runs of r²SCAN.", "r²SCAN has next to no gap there, so that correction is rough.", "With 490 k-points on the coarse mesh in place of 250, the bulk and shear moduli are 269 and 138 GPa, and single strains' stiffnesses move by up to 1%."]}}, "run_times": {"this_calculation": ["r²SCAN relaxation in a fixed cell for the elastic constants, 5 runs (6 atoms, 5,888 k-points, spin-polarised): from 60 s to 3.7 min (both of those: 4 steps) on 16 vCPUs, summing to 9.9 min.", "HSE06 relaxation in a fixed cell for the elastic constants, 5 runs (6 atoms, 250 k-points, spin-polarised): from 72 s (3 steps) to 2.8 min (5 steps) on 16 vCPUs, summing to 10 min.", "r²SCAN single point for the elastic constants, 9 runs (6 atoms, spin-polarised): from 7 s (250 k-points) to 19 s (490 k-points) on 4 vCPUs, summing to 1.9 min.", "r²SCAN single point for the elastic constants, 5 runs (6 atoms, 5,888 k-points, spin-polarised): 20 to 80 s each on 16 vCPUs, summing to 3.8 min.", "HSE06 single point for the elastic constants, 4 runs (6 atoms, 490 k-points, spin-polarised): 1.7 to 2.4 min each on 16 vCPUs, summing to 8.7 min.", "Together these used 8.7 vCPU-hours."]}}